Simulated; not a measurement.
{"series": "The ions of OsIₙ, in the gas", "what_changes": "the number of I ligands, n", "about": "These values are gathered from the members' own records, and the series may have further members that aren't given here. A pair of members is compared in the methods that have both. The methods disagree on it if two put it in opposite orders, each by more than any stated margin, and it's otherwise too close to tell if one is within that margin. Signs are counted likewise. A percentage is null where the mean size is within the margin. Agreement between methods doesn't show that they're right.", "quantities": [{"quantity": "the vertical ionisation energy, in eV", "methods_and_checks": ["Single points in PySCF, in a triple-zeta basis with diffuse functions (quadruple zeta for CCSD(T)), on ωB97X-D3(BJ) structures, with a shared spin–orbit shift and, unless the value is vertical, zero-point energy. A member may never have been made. The check that follows covers only the members that are marked as within it. On 24 measured vertical ionisation energies of transition metals' compounds (d⁰ and d¹⁰ halides and oxides, metallocenes and two carbonyls), ωB97M-V is off by a mean of 0.22 eV (2.3%), which passes the limit of 5% that was set beforehand, as do its trends."], "members": [{"member": "OsI", "note": "The spin–orbit shift, which is only rough for a transition metal's ions, is 0.30 eV for this value. The lowest state of OsI⁺ at the neutral's structure differs from the neutral's by more than one electron's orbital, so a spectrum's first strong band may be another's. Its own record has more doubts.", "ωB97M-V": 8.33, "PBE0-D3(BJ)": 8.07, "r²SCAN-D4": 8.22, "B2GP-PLYP-D3(BJ)": 8.13, "CCSD(T)": 8.07}, {"member": "OsI2", "note": "ωB97M-V is 0.38 eV from CCSD(T) for this value, so the main value is unsure.", "ωB97M-V": 8.98, "PBE0-D3(BJ)": 8.41, "r²SCAN-D4": 8.29, "B2GP-PLYP-D3(BJ)": 8.54, "CCSD(T)": 8.6}, {"member": "OsI3", "ωB97M-V": 8.43, "PBE0-D3(BJ)": 8.08, "r²SCAN-D4": 7.99, "B2GP-PLYP-D3(BJ)": 8.02, "CCSD(T)": 8.18}, {"member": "OsI4", "ωB97M-V": 8.24, "PBE0-D3(BJ)": 7.89, "r²SCAN-D4": 7.69, "B2GP-PLYP-D3(BJ)": 7.67, "CCSD(T)": 7.92}], "agreement": {"margin": 0.05, "all methods": {"on_each_member's_sign": {"agree": 4, "disagree": 0}, "on_each_pair's_order": {"agree": 5, "disagree": 1}}, "PBE0-D3(BJ) against ωB97M-V": {"on_each_member's_sign": {"agree": 4, "disagree": 0}, "on_each_pair's_order": {"agree": 5, "disagree": 0, "too_close_to_tell": 1}, "mean_difference": -0.383, "mean_absolute_difference_as_percent_of_the_mean_size": 4.5, "mean_absolute_difference_in_changes_between_members_as_percent_of_their_mean_size": 40.1}, "r²SCAN-D4 against ωB97M-V": {"on_each_member's_sign": {"agree": 4, "disagree": 0}, "on_each_pair's_order": {"agree": 5, "disagree": 1}, "mean_difference": -0.448, "mean_absolute_difference_as_percent_of_the_mean_size": 5.3, "mean_absolute_difference_in_changes_between_members_as_percent_of_their_mean_size": 79.7}, "B2GP-PLYP-D3(BJ) against ωB97M-V": {"on_each_member's_sign": {"agree": 4, "disagree": 0}, "on_each_pair's_order": {"agree": 5, "disagree": 1}, "mean_difference": -0.405, "mean_absolute_difference_as_percent_of_the_mean_size": 4.8, "mean_absolute_difference_in_changes_between_members_as_percent_of_their_mean_size": 49.1}, "CCSD(T) against ωB97M-V": {"on_each_member's_sign": {"agree": 4, "disagree": 0}, "on_each_pair's_order": {"agree": 6, "disagree": 0}, "mean_difference": -0.303, "mean_absolute_difference_as_percent_of_the_mean_size": 3.6, "mean_absolute_difference_in_changes_between_members_as_percent_of_their_mean_size": 19.4}}}, {"quantity": "the adiabatic ionisation energy, in eV", "methods_and_checks": ["Single points in PySCF, in a triple-zeta basis with diffuse functions (quadruple zeta for CCSD(T)), on ωB97X-D3(BJ) structures, with a shared spin–orbit shift and, unless the value is vertical, zero-point energy. A member may never have been made. Each ion has the lowest form that any start reached. Other isomers weren't searched for, and may lie lower. The check that follows covers only the members that are marked as within it. On 23 measured adiabatic ionisation energies of transition metals' compounds (small oxides, carbonyls, Cp compounds and three monofluorides), ωB97M-V is off by a mean of 0.22 eV (2.9%), which passes the limit of 5% that was set beforehand, as do its trends."], "members": [{"member": "OsI", "note": "The spin–orbit shift, which is only rough for a transition metal's ions, is 0.34 eV for this value. In r²SCAN-D4, OsI slid away from the electronic state that it started in.", "ωB97M-V": 8.24, "PBE0-D3(BJ)": 8.14, "r²SCAN-D4": 8.19, "B2GP-PLYP-D3(BJ)": 8.12, "CCSD(T)": 8.1}, {"member": "OsI2", "ωB97M-V": 8.9, "PBE0-D3(BJ)": 8.38, "r²SCAN-D4": 8.26, "B2GP-PLYP-D3(BJ)": 8.48, "CCSD(T)": 8.56}, {"member": "OsI3", "ωB97M-V": 8.2, "PBE0-D3(BJ)": 7.91, "r²SCAN-D4": 7.75, "B2GP-PLYP-D3(BJ)": 7.65, "CCSD(T)": 7.89}, {"member": "OsI4", "note": "With the spin–orbit shift, which the relaxation lacks, the relaxed OsI4⁺ is 0.05 eV higher than at the neutral's structure, so it may not be the lowest form.", "ωB97M-V": 8.3, "PBE0-D3(BJ)": 7.96, "r²SCAN-D4": 7.79, "B2GP-PLYP-D3(BJ)": 7.77, "CCSD(T)": 8.04}], "agreement": {"margin": 0.05, "all methods": {"on_each_member's_sign": {"agree": 4, "disagree": 0}, "on_each_pair's_order": {"agree": 3, "disagree": 1, "too_close_to_tell": 2}}, "PBE0-D3(BJ) against ωB97M-V": {"on_each_member's_sign": {"agree": 4, "disagree": 0}, "on_each_pair's_order": {"agree": 3, "disagree": 1, "too_close_to_tell": 2}, "mean_difference": -0.312, "mean_absolute_difference_as_percent_of_the_mean_size": 3.7, "mean_absolute_difference_in_changes_between_members_as_percent_of_their_mean_size": 60.6}, "r²SCAN-D4 against ωB97M-V": {"on_each_member's_sign": {"agree": 4, "disagree": 0}, "on_each_pair's_order": {"agree": 3, "disagree": 1, "too_close_to_tell": 2}, "mean_difference": -0.413, "mean_absolute_difference_as_percent_of_the_mean_size": 4.9, "mean_absolute_difference_in_changes_between_members_as_percent_of_their_mean_size": 84.7}, "B2GP-PLYP-D3(BJ) against ωB97M-V": {"on_each_member's_sign": {"agree": 4, "disagree": 0}, "on_each_pair's_order": {"agree": 4, "disagree": 1, "too_close_to_tell": 1}, "mean_difference": -0.405, "mean_absolute_difference_as_percent_of_the_mean_size": 4.8, "mean_absolute_difference_in_changes_between_members_as_percent_of_their_mean_size": 64.8}, "CCSD(T) against ωB97M-V": {"on_each_member's_sign": {"agree": 4, "disagree": 0}, "on_each_pair's_order": {"agree": 4, "disagree": 1, "too_close_to_tell": 1}, "mean_difference": -0.263, "mean_absolute_difference_as_percent_of_the_mean_size": 3.1, "mean_absolute_difference_in_changes_between_members_as_percent_of_their_mean_size": 30.1}}}, {"quantity": "the adiabatic electron affinity, in eV", "methods_and_checks": ["Single points in PySCF, in a triple-zeta basis with diffuse functions (quadruple zeta for CCSD(T)), on ωB97X-D3(BJ) structures, with a shared spin–orbit shift and, unless the value is vertical, zero-point energy. A member may never have been made. Each ion has the lowest form that any start reached. Other isomers weren't searched for, and may lie lower. The check that follows covers only the members that are marked as within it. On 36 measured adiabatic electron affinities of transition metals' compounds (mostly oxides and carbonyls, with only two halides), ωB97M-V is off by a mean of 0.20 eV (9.8%), which passes the limit of 12% that was set beforehand, as do its trends."], "members": [{"member": "OsI", "note": "The spin–orbit shift, which is only rough for a transition metal's ions, is 0.30 eV for this value. In r²SCAN-D4, OsI slid away from the electronic state that it started in.", "ωB97M-V": 1.78, "PBE0-D3(BJ)": 1.88, "r²SCAN-D4": 1.89, "B2GP-PLYP-D3(BJ)": 1.91, "CCSD(T)": 2.03}, {"member": "OsI2", "ωB97M-V": 2.88, "PBE0-D3(BJ)": 2.82, "r²SCAN-D4": 2.84, "B2GP-PLYP-D3(BJ)": 2.88, "CCSD(T)": 2.88}, {"member": "OsI3", "ωB97M-V": 3.4, "PBE0-D3(BJ)": 3.1, "r²SCAN-D4": 2.94, "B2GP-PLYP-D3(BJ)": 3.0, "CCSD(T)": 3.22}, {"member": "OsI4", "ωB97M-V": 3.58, "PBE0-D3(BJ)": 3.21, "r²SCAN-D4": 3.04, "B2GP-PLYP-D3(BJ)": 2.83, "CCSD(T)": 3.27}], "agreement": {"margin": 0.05, "all methods": {"on_each_member's_sign": {"agree": 4, "disagree": 0}, "on_each_pair's_order": {"agree": 4, "disagree": 1, "too_close_to_tell": 1}}, "PBE0-D3(BJ) against ωB97M-V": {"on_each_member's_sign": {"agree": 4, "disagree": 0}, "on_each_pair's_order": {"agree": 6, "disagree": 0}, "mean_difference": -0.158, "mean_absolute_difference_as_percent_of_the_mean_size": 7.1, "mean_absolute_difference_in_changes_between_members_as_percent_of_their_mean_size": 27.9}, "r²SCAN-D4 against ωB97M-V": {"on_each_member's_sign": {"agree": 4, "disagree": 0}, "on_each_pair's_order": {"agree": 6, "disagree": 0}, "mean_difference": -0.233, "mean_absolute_difference_as_percent_of_the_mean_size": 9.9, "mean_absolute_difference_in_changes_between_members_as_percent_of_their_mean_size": 40.0}, "B2GP-PLYP-D3(BJ) against ωB97M-V": {"on_each_member's_sign": {"agree": 4, "disagree": 0}, "on_each_pair's_order": {"agree": 4, "disagree": 1, "too_close_to_tell": 1}, "mean_difference": -0.255, "mean_absolute_difference_as_percent_of_the_mean_size": 11.0, "mean_absolute_difference_in_changes_between_members_as_percent_of_their_mean_size": 51.4}, "CCSD(T) against ωB97M-V": {"on_each_member's_sign": {"agree": 4, "disagree": 0}, "on_each_pair's_order": {"agree": 5, "disagree": 0, "too_close_to_tell": 1}, "mean_difference": -0.06, "mean_absolute_difference_as_percent_of_the_mean_size": 6.4, "mean_absolute_difference_in_changes_between_members_as_percent_of_their_mean_size": 31.4}}}, {"quantity": "the peak of the total cross section for ionisation by electrons, in Å²", "methods_and_checks": ["The binary-encounter-Bethe (BEB) model, on PySCF's Hartree–Fock orbitals with its threshold moved to DFT's ionisation energy, or on G₀W₀'s levels from ωB97X-D3(BJ). Both have core potentials beyond Ne. On 1 measured peak cross section of a transition metal's compound, BEB on Hartree–Fock's levels is off by 0.30 Å² (2.0%), but that is too few to judge."], "members": [{"member": "OsI", "note": "In r²SCAN-D4, OsI slid away from the electronic state that it started in.", "BEB on Hartree–Fock's levels": 11.9, "BEB on G₀W₀'s levels": 13.4}, {"member": "OsI2", "BEB on Hartree–Fock's levels": 15.0, "BEB on G₀W₀'s levels": 17.1}, {"member": "OsI3", "BEB on Hartree–Fock's levels": 19.7, "BEB on G₀W₀'s levels": 23.1}, {"member": "OsI4", "BEB on Hartree–Fock's levels": 25.3, "BEB on G₀W₀'s levels": 29.1}], "agreement": {"BEB on G₀W₀'s levels against BEB on Hartree–Fock's levels": {"on_each_member's_sign": {"agree": 4, "disagree": 0}, "on_each_pair's_order": {"agree": 6, "disagree": 0}, "mean_difference": 2.7, "mean_absolute_difference_as_percent_of_the_mean_size": 15.0, "mean_absolute_difference_in_changes_between_members_as_percent_of_their_mean_size": 18.3}}}, {"quantity": "the mean static electronic polarisability, in Å³", "methods_and_checks": ["ωB97M-V without its VV10 term, in PySCF, with all electrons in x2c-TZVPPall and diffuse functions. The polarisability is the electronic part alone, from the dipole in small static fields. The check that follows covers only the members that are marked as within it. On 16 measured polarisabilities (of hydrides, halides, three metallocenes and OsO4), ωB97M-V is off by a mean of 0.31 Å³ (3.6%), which passes the limit of 6% that was set beforehand, as do its trends."], "members": [{"member": "OsI", "note": "It has no value, since the dipole didn't change linearly with the field. In r²SCAN-D4, OsI slid away from the electronic state that it started in."}, {"member": "OsI2", "ωB97M-V": 17.7}, {"member": "OsI3", "ωB97M-V": 23.2}, {"member": "OsI4", "ωB97M-V": 29.8}]}]}